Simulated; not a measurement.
{"formula": "BaTmCo4O7", "space_group": "P1", "property": "magnetic ground state among collinear orders", "method": {"name": "r²SCAN+U (U = 2.3 eV on Co)", "program": "our DFT code", "known_error": "On oxides and halides with a U in our tests, it told rightly whether a magnet has a net moment or is an antiferromagnet in 158 of 184, missed measured ordered moments by 0.3 μB on average, and gave an order to 10 of 11 that really have none. Its competing phases and elements may have used any of our builds. Put on one zero, their energies agreed within 0.13 meV per atom in nine of ten, but about one magnetic run in fifty ended in another state."}, "notes": ["The moments are spins alone, and a site's is that within a sphere whose radius is about 0.4 of its atom's shortest bond.", "A label such as Co6 counts that element's sites, in the structure's order.", "Tm is calculated as trivalent, with its 4f electrons held in the core, so their moment and levels are left out. Its PAW file is pslibrary's, regenerated with an added f projector that was set by agreement with VASP.", "Tm's empty 4f level may really lie below the conduction band, and narrow the gap.", "In our tests on oxides, the gap in r²SCAN with a U missed measured ones by 0.5 eV on average, and was about as often too wide as too narrow.", "With a U, an order of the d orbitals can distort a crystal far more than it really does."], "caution": "Some of these results are doubtful; see the notes after them.", "values": {"magnetic_order_without_4f_moments": "ferrimagnetic", "kind_of_order_is_decided_in_this_method": false, "net_moment_without_4f_moments_μB_per_formula_unit": 0.0, "site_moments_without_4f_moments_μB": {"Co6": 2.44, "Co5": 2.45, "Co8": 2.76, "Co4": -2.77, "Co2": -2.4, "Co3": -2.43, "Co1": 2.38, "Co7": -2.4, "O14": 0.21, "O8": -0.14, "O1": 0.1, "O4": 0.15, "O12": -0.22, "O5": -0.15, "O9": 0.15, "O2": -0.12, "O10": -0.1, "O11": 0.1}, "list_of_orders": [{"order": "the ground state's order (spins opposed in 3/4 of the Co–Co pairs at 3.04 Å, half at 3.08 Å, all at 3.11 Å, half at 3.13 Å, half at 3.18 Å and 2/3 at 3.20 Å)", "energy_meV_per_magnetic_atom": -66}, {"order": "spins opposed in all of the Co–Co pairs at 3.04 Å, none at 3.08 Å, all at 3.11 Å, none at 3.13 Å, half at 3.18 Å and 2/3 at 3.20 Å", "energy_meV_per_magnetic_atom": -65}, {"order": "spins opposed in half of the Co–Co pairs at 3.04 Å, all at 3.08 Å, all at 3.11 Å, all at 3.13 Å, half at 3.18 Å and 2/3 at 3.20 Å", "energy_meV_per_magnetic_atom": -65}, {"order": "spins opposed in all of the Co–Co pairs at 3.04 Å, none at 3.08 Å, none at 3.11 Å, all at 3.13 Å, none at 3.18 Å and 2/3 at 3.20 Å", "energy_meV_per_magnetic_atom": -65}, {"order": "parallel spins", "energy_meV_per_magnetic_atom": 0}]}, "structure": {"cell": {"a": 6.261, "b": 6.269, "c": 10.239, "alpha": 90.42, "beta": 90.29, "gamma": 119.84}, "sites": [["Ba", "1a", 0, 0, 0], ["Ba", "1a", 0.3286, 0.6712, 0.5043], ["Tm", "1a", 0.002, 0.996, 0.6235], ["Tm", "1a", 0.3235, 0.679, 0.1242], ["Co", "1a", 0.012, 0.4918, 0.8132], ["Co", "1a", 0.3229, 0.1594, 0.3143], ["Co", "1a", 0.4846, 0.9973, 0.8141], ["Co", "1a", 0.5114, 0.5213, 0.8203], ["Co", "1a", 0.6588, 0.338, 0.5615], ["Co", "1a", 0.6691, 0.3325, 0.0627], ["Co", "1a", 0.8156, 0.6837, 0.3144], ["Co", "1a", 0.8526, 0.1856, 0.3165], ["O", "1a", 0.0023, 0.4374, 0.0019], ["O", "1a", 0.1347, 0.8364, 0.2314], ["O", "1a", 0.1596, 0.8127, 0.7372], ["O", "1a", 0.1806, 0.3681, 0.269], ["O", "1a", 0.2035, 0.3433, 0.7459], ["O", "1a", 0.3263, 0.1063, 0.5], ["O", "1a", 0.4386, 0.0013, 0.0008], ["O", "1a", 0.5488, 0.5536, 0.0013], ["O", "1a", 0.6608, 0.8714, 0.2527], ["O", "1a", 0.6655, 0.3441, 0.7557], ["O", "1a", 0.6705, 0.3368, 0.2562], ["O", "1a", 0.6911, 0.8518, 0.7663], ["O", "1a", 0.7676, 0.671, 0.5018], ["O", "1a", 0.8768, 0.2136, 0.5013]], "relaxed_in": "r²SCAN+U (U = 2.3 eV on Co)", "starting_structure": "a calculated one from the Open Quantum Materials Database"}, "ground_state": {"method": "r²SCAN+U", "program": "our DFT code", "energy_above_hull_meV_per_atom": 3}, "notes_on_the_results": {"notes": ["By their coarse meshes of k-points, the list's energies can be several meV off.", "The crystal's relaxation began in space group Cc with 26 atoms in the primitive cell, and didn't keep that symmetry.", "The magnetic order is undecided, since the lowest states are too close to rank with confidence. One of them has a net moment of 1.0 μB per formula unit, and the values are for another. Its opposed Co moments are equal, as in an antiferromagnet, and it counts as ferrimagnetic only because no symmetry relates their sites. Spins are opposed in all of the Co2–Co8 pairs at 3.03 Å and in all of the Co7–Co8 pairs at 3.04 Å.", "This is the lowest state found from 81 collinear starts. The list's distances and energies, per Co, are from rougher runs with fewer k-points, on one structure close to the final one. With the two compared states relaxed and with the full k-points, this state lies 63 meV per Co below parallel spins. The list leaves out further states, from −62 up.", "The electrons with a U may settle in several states, and this is the lowest that a search found in this cell. The orbitals with a U have less symmetry than the starting structure, and the atoms were free to follow."]}}